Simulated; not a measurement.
{"formula": "WFeRhIr", "space_group": "I-4m2", "property": "electric field gradients and quadrupole couplings", "method": {"name": "r²SCAN", "program": "dft", "known_error": "These runs use the DFT code's usual PAW data, as the ground state did."}, "notes": ["The gradients are for atoms at rest. Vzz is the tensor's principal value of largest size. A coupling is the size of eQVzz/h, for the isotope's tabulated quadrupole moment Q (Stone, IAEA, INDC(NDS)-0833, 2021).", "Spin–orbit coupling is left out, which can move the gradients at and beside W and Ir. In our tests it moved some heavy elements' by next to nothing, and Bi's in Bi₂Se₃ by over half.", "We haven't compared a gradient at W with measurement, so the known error doesn't cover it.", "The gradients are those of the magnetic state, whose order, uneven filling of the orbitals or slight distortion can give a site a gradient or an asymmetry that the structure's symmetry forbids. Where it makes a site's atoms differ, the largest is given. An NQR line leaves out the hyperfine field of that order, which would split it.", "The remaining notes are on the crystal's structure and ground state.", "r²SCAN puts the magnetic metals Cr, Fe and Co too low in energy beside many of their compounds, so one that has been made can seem unstable, most of all where that element is among its competing phases.", "r²SCAN can give a metal moments that are too large, or that the real one lacks, and can choose the wrong order."], "caution": "Some of these results are doubtful; see the notes after them.", "values": {"sites": {"W": {"Vzz_1e21_V_per_m2": -1.69, "asymmetry": 0.0}, "Fe": {"Vzz_1e21_V_per_m2": 3.6, "asymmetry": 0.0}, "Rh": {"Vzz_1e21_V_per_m2": 1.92, "asymmetry": 0.0}, "Ir": {"Vzz_1e21_V_per_m2": 1.01, "asymmetry": 0.0, "Vzz_axis": "along c", "isotope": "191Ir", "quadrupole_coupling_size_MHz": 20.0, "highest_NQR_line_MHz": 9.98}}}, "structure": {"cell": {"a": 3.869, "c": 7.442}, "sites": [["W", "2a", 0, 0, 0], ["Fe", "2b", 0, 0, 0.5], ["Rh", "2c", 0, 0.5, 0.25], ["Ir", "2d", 0, 0.5, 0.75]], "relaxed_in": "r²SCAN", "starting_structure": "a calculated one from the Alexandria database"}, "ground_state": {"method": "r²SCAN", "program": "dft", "energy_above_hull_meV_per_atom": 47, "magnetic_order": "ferromagnetic"}, "notes_on_the_results": {"notes": ["By Löwdin's projections in the DFT code, Ir's d orbitals hold 7.94 electrons, and dxy + dx²−y² − (dxz + dyz)/2 − dz² is +0.02, with z along the axis of Vzz. These counts move charge from anions to cations, so they compare only between sites with like neighbours, and to about 0.03 electron. A positive imbalance makes Vzz more positive, but uneven p orbitals, which aren't counted, often outweigh it.", "The gradient at Ir is less sure than the known error says.", "At W, Fe and Rh, a coarser mesh of k-points may change the gradient by up to a quarter, or by 0.04 × 10²¹ V/m² where it is small."]}, "run_times": {"this_property": ["r²SCAN single point with electric field gradients (4 atoms, 18,000 k-points, spin-polarised): 2.5 min on 16 vCPUs (Intel Xeon).", "r²SCAN single point with electric field gradients on a coarser k-mesh as a check (4 atoms, 6,615 k-points, spin-polarised): 2.2 min on 4 vCPUs (Intel Xeon).", "r²SCAN single point (4 atoms, 3,888 k-points, spin-polarised): 2.6 min on 4 vCPUs (AMD EPYC).", "Together these used 59 vCPU-minutes."]}}